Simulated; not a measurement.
{"formula": "InAlSb2", "space_group": "I-42d", "property": "point defect", "of": {"defect": "In on Al's site"}, "method": {"name": "r²SCAN+rVV10 supercell at one k-point, searched from several starting structures in PBEsol, corrected for its size, and set against HSE06's band edges", "program": "VASP 6.6.1, with our DFT code for the band edges and the permittivity, and pydefect 0.10.1 for the correction", "known_error": "This sort of defect wasn't checked systematically, but donors' levels deeper than 0.1 eV were 0.4 eV from measured ones on average, and anion vacancies' 0.6 eV; formation energies were 0.5 eV off for Schottky and Frenkel pairs, nearly all in halides, and a like calculation of neutral oxygen vacancies was 0.8 eV off."}, "notes": ["Charges from +2 to −4 were calculated, in a supercell of 48 atoms whose images lie 11.8 Å apart. There, at one mean-value k-point, away from Γ, VASP relaxed 21 defect structures with PBEsol, and then, with r²SCAN+rVV10, the best at each charge that the defect held. A relaxation stops, often at its first step in the second functional, once it is predicted to gain under 4 meV more in the first or 8 meV in the second, and that gain is counted. One that runs out of steps may have up to 50 meV left. The size correction (after Kumagai and Oba) uses a static permittivity of 13.6 to 13.8 by axis.", "An electron that might trap itself beside it wasn't sought. Only the nearest neighbours are listed, so longer bonds may be left out.", "The remaining notes are on the crystal's structure and ground state.", "Without spin–orbit coupling, a narrow gap in r²SCAN+rVV10 of a compound of Sb, Te, Hg or Tl can be too wide as well as too narrow.", "With spin–orbit coupling a gap in r²SCAN+rVV10 is usually too narrow, so it needn't be nearer the real one than the gap without."], "caution": "Some of these results are doubtful; see the notes after them.", "values": {"host_band_gap_eV": 1.33, "stable_charges": [0], "transition_levels": [], "formation_energy_with_fermi_level_at_valence_band_top_eV": {"0": 0.04}, "formation_energy_with_fermi_level_in_mid_gap_eV": 0.04, "growth_for_these_energies": {"favours_the_defect": "most", "chemical_potentials_from_elements_at_0_K_eV": {"In": 0.0, "Al": -0.08}, "in_equilibrium_with": ["solid InSb from the Materials Project"]}, "opposite_growth": {"chemical_potentials_from_elements_at_0_K_eV": {"In": -0.41, "Al": -0.47}, "in_equilibrium_with": ["solid AlSb from the Materials Project"], "adds_to_formation_energy_eV": 0.01}}, "structure": {"cell": {"a": 6.335, "c": 12.634}, "sites": [["In", "4a", 0, 0, 0], ["Al", "4b", 0, 0, 0.5], ["Sb", "8d", 0.271, 0.25, 0.125]], "relaxed_in": "r²SCAN+rVV10", "starting_structure": "a calculated one from the Alexandria database"}, "ground_state": {"method": "r²SCAN+rVV10", "program": "our DFT code", "energy_above_hull_meV_per_atom": 0, "magnetic_order": "none"}, "notes_on_the_results": {"notes": ["Aligned by the mean electrostatic potential, HSE06's valence-band top lies 0.17 eV below r²SCAN+rVV10's, and its conduction-band bottom 0.07 eV above r²SCAN+rVV10's, whose gap is 1.09 eV with the supercell's settings. These values leave out spin–orbit coupling, which narrows the ground state's gap by 0.20 eV. Unless it is said below, a deep level stays put while those edges move, so its depth changes by that edge's shift.", "The defect is neutral at every Fermi level, with no level in the gap.", "At a charge of 0, it has 4 Sb at 2.79 Å, where Al had 4 Sb at 2.67 Å.", "With the Fermi level at the valence-band top, the formation energy is 3.91 eV at a charge of −2, 6.07 eV at −3 and 7.59 eV at −4. By these runs those charges are never stable, and in a larger cell the defect may not keep them."]}, "run_times": {"this_property": ["Our DFT code, r²SCAN single point, 2 runs (8 atoms): 6 s (36 k-points) and 11 s (147 k-points) on 4 vCPUs (AMD EPYC).", "Our DFT code, r²SCAN single point with band energies, 3 runs (8 atoms): from 6 s (36 k-points, bands at 7 k-points) to 11 s (36 k-points, bands at 39 k-points) on 4 vCPUs (AMD EPYC), summing to 26 s.", "Our DFT code, HSE06 single point with band energies (8 atoms, 75 k-points, bands at 2 k-points): 57 s on 16 vCPUs (AMD EPYC).", "Our DFT code, r²SCAN DFPT Γ-point phonons, permittivity and Born charges with their ground state (8 atoms, 5×5×5 k-mesh, further k-points of its own for the field's response): 41 s on 16 vCPUs (AMD EPYC).", "pydefect, finite-size charge corrections, 22 runs: 2 to 3 s each on 4 vCPUs (AMD EPYC), summing to 56 s.", "Its runs, timed or not, include those on the perfect crystal, and any on an element, but not those behind its hull of competing phases."]}}